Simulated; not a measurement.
{"formula": "LaCu2Al5", "space_group": "Immm", "property": "Bader charges", "method": {"name": "r²SCAN, with Bader's analysis of the density", "program": "our DFT code", "known_error": "In our tests on over 100 crystals, our DFT code's and VASP's mean charges of an element differed by 0.01 e in the median, and by about 0.3 e at most, in perchlorates, where our DFT code's match a calculation with all the electrons."}, "notes": ["A Bader charge is not an oxidation state: in a salt it's usually smaller, and in an alloy it also counts how the atoms share the space.", "Our own script averages the atoms' charges, and gives any maximum of the density on a bond between two like atoms of a non-metal or metalloid to those atoms.", "Electrons between the atoms, as in an electride, count as an atom's unless the density has a maximum there."], "values": {"mean_charges_e": {"La": 1.4, "Cu": -2.77, "Al": 0.83}, "mean_basin_volumes_Å3": {"La": 22.7, "Cu": 26.0, "Al": 13.1}}, "structure": {"cell": {"a": 4.039, "b": 7.147, "c": 9.715}, "sites": [["La", "2a", 0, 0, 0], ["Cu", "4j", 0.5, 0, 0.2558], ["Al", "2d", 0.5, 0, 0.5], ["Al", "8l", 0, 0.1871, 0.3469]], "relaxed_in": "r²SCAN", "starting_structure": "a calculated one, made by putting other elements into a structure from the Materials Project or the Crystallography Open Database and relaxing it with the learned potential PET-OMat"}, "ground_state": {"method": "r²SCAN", "program": "our DFT code", "energy_above_hull_meV_per_atom": 0, "magnetic_order": "none"}, "run_times": {"this_property": ["Our DFT code, r²SCAN single point with Bader charges (8 atoms, 640 k-points): 39 s on 4 vCPUs (AMD EPYC)."]}}